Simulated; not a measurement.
{"property": "hyperfine couplings of a paramagnetic defect, as ESR and ENDOR would see them", "host": "β-Ga₂O₃", "formula": "Ga2O3", "defect": "Ca on a site of Ga", "symbol": "Ca_Ga", "charge": 1, "spin_S": "1", "lies_on": "site 2 of Ga's 2 kinds (6 O at a mean 2.00 Å in the crystal)", "method": "Every coupling is calculated by DFT, and not measured, in the plane-wave PAW program VASP 6.6.1 (a patched build), with the tensors as in Szász, Hornos, Marsman and Gali (Phys. Rev. B 88, 075202). Each is under its method's name: the screened hybrid HSE06; DD-PBE0, an unscreened hybrid with a share of 1/ε∞ = 0.265 of exact exchange (with ε∞ from r²SCAN in our DFT code); the meta-GGA r²SCAN; or the GGA PBEsol. With less exact exchange a trapped carrier tends to spread further. The cell has 170 sites, on r²SCAN's lattice from our DFT code, with the Γ point alone, a cutoff of 405 eV and the PAW files Ca_sv_GW, Ga_d_GW and O. The starting structure and the spin came from an earlier search over sites, shapes and spins, in r²SCAN and HSE06 in our DFT code. HSE06 relaxed it at that spin, aiming at forces under 0.05 eV/Å. Each method was then made self-consistent at that one structure and spin, from HSE06's orbitals. The contact term includes VASP's perturbative term for the core's polarisation at O, which VASP finds with a GGA's potential in every method. It leaves out the frozen core's polarisation at Ca and Ga. No zero-field splitting is given, since this method can't give one for spins on heavier atoms or on separate anions. The calculation is scalar-relativistic, with no spin–orbit coupling, and so has no g shift and no orbital term. It has no vibrations either. Nuclear spins, moments and abundances are from EasySpin's table, after Stone (IAEA INDC(NDS)-0658 and 0650).", "lab_check": "For nuclei other than transition-metal guests' own, the method passed its check against 73 measured couplings of 45 centres: HSE06's median error in a coupling's size was 7%, with 65 within 30%. DD-PBE0's was 7%, r²SCAN's 10% and PBEsol's 19%. HSE06's median error in 16 measured quadrupole couplings' sizes was 8%, and 58 of 71 centres had the point group of their source's model. Signs weren't checked, and many of the measured values were read from abstracts or from others' tables. Another 8 measured centres have no finished calculation.", "known_error": "In tests in HSE06 on a few centres, the largest coupling of the atom with the most spin changed by up to 7% in a cell twice as large (5 centres, in SiC, AlN, Si₃N₄ and HfO₂), by up to 3% with a higher cutoff and finer grids (9 centres), and by under 1% when relaxed further (10). In the first two of those tests, weaker couplings changed by up to 11% and 6%. All of those were at the Γ point. For five more centres in smaller cells of InGaZnO₄, In₂O₃ and ZnO, three of them at a mean-value point, the higher cutoff and finer grids changed none by over 4%. In narrower gaps the spin reaches further, and the errors are larger: for Se⁺ in Si, in PBEsol, 512 sites on a mesh changed the nearest Si's coupling by about 20%, and a weaker one by over a factor of two. Each PAW file was tested on a few small radicals or free ions, against all-electron X2C in PySCF in the same functional, with the coupling's operator by our own code. Each isotope below has VASP's error in a for the worst test with s-like spin, and for the worst with pure p or d spin, whose a comes from polarisation alone, where there was such a test. Those errors are percentages of the all-electron HSE06 value, and a positive one lies on the side away from zero. With p or d spin, much of r²SCAN's and PBEsol's difference from HSE06 in a is this error in the core's treatment, so b and the atoms' spins compare the functionals more fairly. The field gradients weren't tested in that way. Quadrupole couplings of B, Zn, Ga, Ge and In may be somewhat off. Searching 61 defects again, with three times the random moves, found a lower state at 7 of their 183 stable charges (4%).", "definitions": "Couplings are for H = S·A·I, with the state's whole spin S, and include the sign of the isotope's magnetic moment. The isotropic part a is the contact term. The axial part b is half of the dipolar principal value of largest size, so an axial tensor has a + 2b along its axis and a − b across it. At g = 2, 28.0 MHz splits a line by 1 mT. Vzz is the electric field gradient's principal value of largest size, and η is |Vxx − Vyy|/|Vzz|. In the methods other than HSE06, b and Vzz are from the principal values whose axes lie nearest to HSE06's. An atom's spin is the net spin, in electrons, of all the space that is nearer to it than to any other atom, so a vacancy's is shared among its neighbours. The parts by angular momentum are those within its PAW sphere, which misses much of a diffuse orbital and can take in some of a neighbour's. Places are in Å from the defect's middle. They and the axes are in the Cartesian frame of the primitive cell below. A small v is a vacancy.", "structure_in_HSE06": {"in_words": "One Ca lies on a 6-fold site of Ga, with 6 O at 2.16 to 2.31 Å.", "atoms_as_element_x_y_z_spin": ["Ca 0.00 0.00 0.00 0.00", "O 0.42 1.77 -1.16 0.00", "O 2.03 -0.05 0.89 0.00", "O -2.24 -0.02 -0.04 0.57", "O -0.17 1.65 1.57 0.00", "O 0.39 -1.89 -1.27 0.83", "O -0.17 -1.72 1.54 0.00", "O -2.46 -0.02 2.27 0.38"]}, "spin_on_all_atoms_by_element": {"HSE06": {"Ca": 0.0, "Ga": -0.04, "O": 2.04}, "DD-PBE0": {"Ca": 0.0, "Ga": -0.04, "O": 2.04}, "r²SCAN": {"Ca": 0.0, "Ga": -0.04, "O": 2.05}, "PBEsol": {"Ca": 0.0, "Ga": -0.03, "O": 2.03}}, "isotopes": {"⁴³Ca": {"I": "7/2", "γ/2π_MHz/T": -2.869, "Q_barn": -0.0408, "natural_abundance_percent": 0.135, "tests_on_radicals": {"with s-like spin": {"all_electron_a_in_HSE06_MHz": -299, "VASP's_error_percent": {"HSE06": 2, "r²SCAN": 3, "PBEsol": 3}}, "VASP's_error_in_b_in_HSE06_percent": -3}}, "¹⁷O": {"I": "5/2", "γ/2π_MHz/T": -5.774, "Q_barn": -0.0256, "natural_abundance_percent": 0.038, "tests_on_radicals": {"with s-like spin": {"all_electron_a_in_HSE06_MHz": -275, "VASP's_error_percent": {"HSE06": 3, "r²SCAN": 15, "PBEsol": 6}}, "with pure p spin": {"all_electron_a_in_HSE06_MHz": -58.8, "VASP's_error_percent": {"HSE06": 5, "r²SCAN": 69, "PBEsol": 19}}, "VASP's_error_in_b_in_HSE06_percent": 2}}, "⁶⁹Ga": {"I": "3/2", "γ/2π_MHz/T": 10.248, "Q_barn": 0.171, "natural_abundance_percent": 60.108, "tests_on_radicals": {"with s-like spin": {"all_electron_a_in_HSE06_MHz": 1783, "VASP's_error_percent": {"HSE06": -1, "r²SCAN": -3, "PBEsol": 0}}, "with pure p spin": {"all_electron_a_in_HSE06_MHz": -310, "VASP's_error_percent": {"HSE06": 22, "r²SCAN": 31, "PBEsol": 5}}, "VASP's_error_in_b_in_HSE06_percent": -2}}}, "about_the_shells": "No symmetry was imposed on the runs. The approximate point group has those of the crystal's operations that keep the nearby atoms within 0.07 Å (0.2 Å in a flexible network, if its bonds match), and the main spins and their couplings within 15%, in HSE06 or on a mesh if one was run. Spins and tensors are averaged over it, since the supercell and its k-point often have less symmetry than the defect. Where they split like nuclei by more than that, the group found is too low. A shell is the nuclei of one element that lie about as far from the defect's middle and whose principal values match within about 5% of the largest, by symmetry or by chance. Its values are their mean, and its place, neighbours and axis are those of one of them. Only the defect's own atoms, those with the most spin and the most strongly coupled are given, and none that lies nearly as close to the defect's image in the next cell. The values are for one frozen structure, whose spin can be gathered on fewer atoms than ESR finds. A real centre that hops or tunnels between like distortions shows their average, and one on another of the host's sites may differ.", "approximate_point_group": "C1", "shells": [{"nucleus": "⁴³Ca", "count": 1, "role": "the defect's own", "place_Å": "0.00 0.00 0.00", "from_the_nearest_atom_with_the_most_spin_Å": 2.31, "neighbours": "6 O at 2.16 to 2.31 Å", "spin_on_each_atom": {"HSE06": -0.002, "DD-PBE0": -0.002, "r²SCAN": -0.004, "PBEsol": -0.003}, "spin_in_its_sphere_in_HSE06": {"s": -0.002, "d": -0.003}, "isotropic_a_MHz": {"HSE06": 1.63, "DD-PBE0": 1.62, "r²SCAN": 1.99, "PBEsol": 1.52}, "axial_b_MHz": {"HSE06": -0.33, "DD-PBE0": -0.34, "r²SCAN": -0.26, "PBEsol": -0.12}, "principal_values_in_HSE06_MHz": [2.07, 1.86, 0.97], "axis_of_b_in_HSE06": "0.27 0.78 0.56", "quadrupole_coupling_eQVzz/h_MHz": {"HSE06": -3.35, "DD-PBE0": -3.37, "r²SCAN": -3.18, "PBEsol": -2.87}, "η_in_HSE06": 0.67}, {"nucleus": "¹⁷O", "count": 1, "role": "the one with the most spin in HSE06", "place_Å": "0.39 -1.89 -1.27", "neighbours": "2 Ga at 1.91 to 2.06 Å and 1 Ca at 2.31 Å", "spin_on_each_atom": {"HSE06": 0.832, "DD-PBE0": 0.846, "r²SCAN": 0.697, "PBEsol": 0.517}, "spin_in_its_sphere_in_HSE06": {"s": 0.013, "p": 0.664}, "isotropic_a_MHz": {"HSE06": -29.2, "DD-PBE0": -30.0, "r²SCAN": -46.1, "PBEsol": -13.2}, "core's_part_of_a_in_HSE06_MHz": 52.3, "axial_b_MHz": {"HSE06": -61.8, "DD-PBE0": -62.8, "r²SCAN": -52.5, "PBEsol": -37.8}, "principal_values_in_HSE06_MHz": [-153, 33.2, 31.9], "axis_of_b_in_HSE06": "0.98 -0.16 -0.14", "quadrupole_coupling_eQVzz/h_MHz": {"HSE06": -13.9, "DD-PBE0": -14.2, "r²SCAN": -11.1, "PBEsol": -7.0}, "η_in_HSE06": 0.56}, {"nucleus": "¹⁷O", "count": 1, "place_Å": "-2.24 -0.02 -0.04", "from_the_nearest_atom_with_the_most_spin_Å": 3.45, "neighbours": "2 Ga at 1.88 Å and 1 Ca at 2.24 Å", "spin_on_each_atom": {"HSE06": 0.569, "DD-PBE0": 0.577, "r²SCAN": 0.516, "PBEsol": 0.449}, "spin_in_its_sphere_in_HSE06": {"s": 0.014, "p": 0.479}, "isotropic_a_MHz": {"HSE06": -40.2, "DD-PBE0": -40.9, "r²SCAN": -48.6, "PBEsol": -23.2}, "core's_part_of_a_in_HSE06_MHz": 38.6, "axial_b_MHz": {"HSE06": -45.3, "DD-PBE0": -45.9, "r²SCAN": -41.1, "PBEsol": -34.7}, "principal_values_in_HSE06_MHz": [-131, 5.48, 4.71], "axis_of_b_in_HSE06": "-0.17 0.00 0.99", "quadrupole_coupling_eQVzz/h_MHz": {"HSE06": -7.66, "DD-PBE0": -7.86, "r²SCAN": -6.39, "PBEsol": -4.62}, "η_in_HSE06": 0.77}, {"nucleus": "¹⁷O", "count": 1, "place_Å": "-2.46 -0.02 2.27", "from_the_nearest_atom_with_the_most_spin_Å": 4.92, "neighbours": "3 Ga at 1.91 to 2.06 Å", "spin_on_each_atom": {"HSE06": 0.384, "DD-PBE0": 0.382, "r²SCAN": 0.372, "PBEsol": 0.341}, "spin_in_its_sphere_in_HSE06": {"s": 0.012, "p": 0.332}, "isotropic_a_MHz": {"HSE06": -37.3, "DD-PBE0": -38.0, "r²SCAN": -40.9, "PBEsol": -22.2}, "core's_part_of_a_in_HSE06_MHz": 27.1, "axial_b_MHz": {"HSE06": -31.5, "DD-PBE0": -31.4, "r²SCAN": -30.1, "PBEsol": -26.7}, "principal_values_in_HSE06_MHz": [-100, -5.87, -5.75], "axis_of_b_in_HSE06": "-0.18 0.00 0.98", "quadrupole_coupling_eQVzz/h_MHz": {"HSE06": -2.5, "DD-PBE0": -2.49, "r²SCAN": -2.03, "PBEsol": -1.14}, "η_in_HSE06": 0.27}, {"nucleus": "⁶⁹Ga", "count": 1, "place_Å": "-0.22 -1.59 -3.05", "from_the_nearest_atom_with_the_most_spin_Å": 1.91, "neighbours": "4 O at 1.81 to 1.91 Å", "spin_on_each_atom": {"HSE06": -0.005, "DD-PBE0": -0.005, "r²SCAN": -0.006, "PBEsol": -0.003}, "spin_in_its_sphere_in_HSE06": {"s": -0.004, "p": -0.009, "d": 0.005}, "isotropic_a_MHz": {"HSE06": -36.6, "DD-PBE0": -36.2, "r²SCAN": -37.8, "PBEsol": -29.6}, "axial_b_MHz": {"HSE06": 0.95, "DD-PBE0": 0.98, "r²SCAN": 0.77, "PBEsol": 0.79}, "principal_values_in_HSE06_MHz": [-38.1, -37.0, -34.7], "axis_of_b_in_HSE06": "-0.45 0.02 0.89", "quadrupole_coupling_eQVzz/h_MHz": {"HSE06": 37.7, "DD-PBE0": 38.2, "r²SCAN": 33.1, "PBEsol": 28.9}, "η_in_HSE06": 0.18}, {"nucleus": "⁶⁹Ga", "count": 1, "place_Å": "-3.11 -1.62 -0.50", "from_the_nearest_atom_with_the_most_spin_Å": 3.59, "neighbours": "4 O at 1.81 to 1.88 Å", "spin_on_each_atom": {"HSE06": -0.005, "DD-PBE0": -0.005, "r²SCAN": -0.005, "PBEsol": -0.002}, "spin_in_its_sphere_in_HSE06": {"s": -0.004, "p": -0.006, "d": 0.003}, "isotropic_a_MHz": {"HSE06": -30.4, "DD-PBE0": -30.3, "r²SCAN": -32.7, "PBEsol": -26.8}, "axial_b_MHz": {"HSE06": -0.42, "DD-PBE0": -0.41, "r²SCAN": -0.53, "PBEsol": -0.61}, "principal_values_in_HSE06_MHz": [-31.2, -30.1, -29.9], "axis_of_b_in_HSE06": "-0.48 0.86 -0.18", "quadrupole_coupling_eQVzz/h_MHz": {"HSE06": -32.2, "DD-PBE0": -32.4, "r²SCAN": -30.2, "PBEsol": -28.9}, "η_in_HSE06": 0.91}, {"nucleus": "⁶⁹Ga", "count": 1, "place_Å": "-3.09 1.59 -0.49", "from_the_nearest_atom_with_the_most_spin_Å": 4.99, "neighbours": "4 O at 1.81 to 1.88 Å", "spin_on_each_atom": {"HSE06": -0.004, "DD-PBE0": -0.004, "r²SCAN": -0.004, "PBEsol": -0.002}, "spin_in_its_sphere_in_HSE06": {"s": -0.003, "p": -0.006, "d": 0.003}, "isotropic_a_MHz": {"HSE06": -28.0, "DD-PBE0": -27.9, "r²SCAN": -29.4, "PBEsol": -23.6}, "axial_b_MHz": {"HSE06": -0.37, "DD-PBE0": -0.36, "r²SCAN": -0.44, "PBEsol": -0.57}, "principal_values_in_HSE06_MHz": [-28.7, -27.7, -27.4], "axis_of_b_in_HSE06": "0.61 0.79 0.10", "quadrupole_coupling_eQVzz/h_MHz": {"HSE06": 33.9, "DD-PBE0": 34.2, "r²SCAN": 31.6, "PBEsol": 30.0}, "η_in_HSE06": 0.69}, {"nucleus": "¹⁷O", "count": 1, "place_Å": "2.68 -3.03 -2.24", "from_the_nearest_atom_with_the_most_spin_Å": 2.73, "neighbours": "3 Ga at 1.84 to 1.98 Å", "spin_on_each_atom": {"HSE06": 0.089, "DD-PBE0": 0.082, "r²SCAN": 0.135, "PBEsol": 0.146}, "spin_in_its_sphere_in_HSE06": {"s": 0.003, "p": 0.081}, "isotropic_a_MHz": {"HSE06": -9.55, "DD-PBE0": -9.48, "r²SCAN": -13.1, "PBEsol": -7.38}, "core's_part_of_a_in_HSE06_MHz": 6.6, "axial_b_MHz": {"HSE06": -7.87, "DD-PBE0": -7.31, "r²SCAN": -11.2, "PBEsol": -11.4}, "principal_values_in_HSE06_MHz": [-25.3, -1.76, -1.6], "axis_of_b_in_HSE06": "0.91 -0.31 -0.28", "quadrupole_coupling_eQVzz/h_MHz": {"HSE06": 3.75, "DD-PBE0": 3.85, "r²SCAN": 2.9, "PBEsol": 2.7}, "η_in_HSE06": 0.54}], "agreement_between_methods": {"about": "Each is against HSE06. The overlap is 1 − Σ|s − s′|/Σ(|s| + |s′|) over all atoms, and is 1 where their spins are the same. The counts and the mean are over the shells above that have a principal value of 5 MHz or more in HSE06, and the mean is of the changes' sizes, in the principal value whose axis lies nearest to that of HSE06's largest. DD-PBE0 has nearly HSE06's share of exact exchange in this host, so their agreement is little test.", "DD-PBE0": {"overlap_of_the_atoms'_spins": 0.99, "shells_with_the_same_sign_of_a": "7 of 7", "same_strongest_shell": true, "mean_change_in_the_largest_principal_value_percent": 1}, "r²SCAN": {"overlap_of_the_atoms'_spins": 0.9, "shells_with_the_same_sign_of_a": "7 of 7", "same_strongest_shell": true, "mean_change_in_the_largest_principal_value_percent": 8}, "PBEsol": {"overlap_of_the_atoms'_spins": 0.77, "shells_with_the_same_sign_of_a": "7 of 7", "same_strongest_shell": false, "mean_change_in_the_largest_principal_value_percent": 23}}, "host_crystal": {"space_group": "C2/m", "primitive_cell_Å": ["0.0000 3.0398 0.0000", "-1.3888 0.0000 5.6410", "6.1283 -1.5199 0.0022"], "supercell_matrix": [[-2, -2, -1], [-4, 1, 0], [1, -1, -2]], "nearest_image_Å": 12.6}, "run_times": ["a rough start in PBEsol or PBEsol+U, an HSE06 relaxation, and the couplings in HSE06 and then in the three other methods, in VASP (170 atoms): 5,453 s on 32 vCPUs (Intel Xeon)."]}